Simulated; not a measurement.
{"material": "amorphous MgAl₂O₄", "defect": "W in place of Al", "method": "These results are calculated by density functional theory, in the hybrid HSE06 unless a key names another functional. The film is modelled by 6 periodic cells, with no surface, which were chosen from 8 for a low energy and a wide gap. First the learned potential PET-MAD-S 1.6 quenched them from the melt at about 60 K/ps, with springs to keep hot anions from pairing. r²SCAN then aged each by keeping whichever of over 100 local disturbances lowered it, and r²SCAN+rVV10 relaxed it to zero stress. Plain r²SCAN then relaxed its atoms once more. Each site is a random Al atom of a cell. The film only relaxes about the defect, and isn't melted or annealed with it, so an impurity that was there during growth may be bonded otherwise. Our plane-wave PAW DFT code relaxed each charge at fixed volume and spin, first in r²SCAN (500 eV) from distorted starts and from the neighbouring charges' structures, and then in HSE06 (450 eV) from the best of those, at the k-point (¼, ¼, ¼), with Γ too for the band edges. Spin–orbit coupling and zero-point motion are left out. Charged cells have Kumagai and Oba's correction, and vertical levels that of Gake et al., both in our own code, with the film's dielectric constants from perturbation theory in r²SCAN, at Γ in one to three of its cells.", "known_error": "In our tests, mostly on vacancies, H and main-group guests in oxides and nitrides, a site's thermodynamic level in HSE06 moved by 0.05 eV in VASP at the same structures (root mean square), by 0.2 in a cell four times as large, and by 0.2 with 60% more starts, which moved a mean of six sites by 0.1. Most hardly moved, and a few by 1 eV or more. Those starts moved HSE06's vertical levels by 0.4 eV, and formation energies in both HSE06 and r²SCAN by 0.2, apart from two sites in Si₃N₄. Where we compared them, HSE06's gaps of such cells lay from about 1.5 eV under measured ones (SiO₂ and AlN) to about 1 over (Nb₂O₅), so whether a level near an edge is in a real film's gap isn't settled.", "check_against_measurements": "In HSE06, eleven vertical levels in amorphous oxides were 0.9 eV from measured absorption, photoemission and detrapping energies (root mean square), which misses our bar of 0.6, though an absorption also has the attraction that these leave out. The error in a change was 1.2 eV, against 2.1 for predicting none. HSE06's thermodynamic levels in two silicate glasses failed against redox potentials in melts: under 80% of pairs were in order, and changes were worse than predicting none. A melt compensates each charge and these cells don't, and the errors follow the defect's charge, by about 1 eV for each unit.", "definitions": "A level is the Fermi level at which two relaxed charges are equal in energy, whatever barrier lies between them. A vertical level keeps the atoms of its first charge, and has no attraction between electron and hole. Each method's edges are its own highest filled and lowest empty levels of the same cell with nothing added. They can be tail states, and they and the film's own traps can lie on the miscoordinated atoms that a fast quench leaves. U is the level at which a charge gains an electron less that at which it loses one. It is given only at sites where every carrier is on or beside the defect, and the spin on the W changes in both steps with no bond between anions made or broken, so its mean needn't be the difference of the mean levels. A carrier counts as spread if under about half of it lies in a sphere of 15 atoms' volume. So small a cell can't hold a shallow, hydrogen-like state. A state with no unpaired electron is spin-restricted. Each method has its own state of each charge, which is the lowest that it found, except that one with a spread carrier has to be 0.7 eV lower to count, and one with a carrier trapped elsewhere 0.5 eV. Charges that weren't tried can be lower, as the film itself can trap further carriers. A bond is any contact within 0.45 Å of the covalent radii's sum that no third atom bridges at over 80°. Formation energies have the Fermi level at the method's own valence edge, and exchange atoms with bcc W and fcc Al. They leave out what the glass itself gained, where undoing the defect shows a gain. If the W held all the change, its formal valence would be the charge plus 3.", "charges_tried": ["+3", "+2", "+1", "0", "−1"], "sites": 6, "levels": [{"charges": "+3/+2", "above_valence_edge_in_hse06_ev": {"mean": 1.88, "standard_deviation": 0.33, "sites": 6}, "below_conduction_edge_in_hse06_ev": {"mean": 3.3, "standard_deviation": 0.4, "sites": 6}, "above_valence_edge_by_site_in_hse06_ev": [1.78, 1.55, 2.23, 1.45, 2.2, 2.04], "above_valence_edge_in_r2scan_ev": {"mean": 1.16, "standard_deviation": 0.32, "sites": 6}}, {"charges": "+2/+1", "above_valence_edge_in_hse06_ev": {"mean": 2.9, "standard_deviation": 0.21, "sites": 6}, "below_conduction_edge_in_hse06_ev": {"mean": 2.28, "standard_deviation": 0.19, "sites": 6}, "above_valence_edge_by_site_in_hse06_ev": [3.1, 2.96, 3.17, 2.66, 2.67, 2.83], "above_valence_edge_in_r2scan_ev": {"mean": 2.16, "standard_deviation": 0.21, "sites": 6}}, {"charges": "+1/0", "above_valence_edge_in_hse06_ev": {"mean": 3.85, "standard_deviation": 0.31, "sites": 6}, "below_conduction_edge_in_hse06_ev": {"mean": 1.32, "standard_deviation": 0.27, "sites": 6}, "above_valence_edge_by_site_in_hse06_ev": [3.96, 4.18, 3.93, 3.29, 3.72, 4.02], "above_valence_edge_in_r2scan_ev": {"mean": 3.0, "standard_deviation": 0.38, "sites": 6}}, {"charges": "0/−1", "above_valence_edge_in_hse06_ev": {"mean": 4.76, "standard_deviation": 0.71, "sites": 6}, "below_conduction_edge_in_hse06_ev": {"mean": 0.42, "standard_deviation": 0.65, "sites": 6}, "above_valence_edge_by_site_in_hse06_ev": [5.94, 4.34, 4.61, 3.91, 5.16, 4.59], "above_valence_edge_in_r2scan_ev": {"mean": 3.85, "standard_deviation": 0.6, "sites": 6}, "notes_on_hse06": ["At 2 of the 6 sites it lies above the conduction edge, so charge −1 is at best metastable."]}], "vertical_levels": [{"from_charge": "+3", "to_charge": "+2", "above_valence_edge_in_hse06_ev": {"mean": 3.27, "standard_deviation": 0.38, "sites": 6}, "below_conduction_edge_in_hse06_ev": {"mean": 1.9, "standard_deviation": 0.43, "sites": 6}, "above_valence_edge_by_site_in_hse06_ev": [3.32, 2.84, 3.69, 2.8, 3.59, 3.41]}, {"from_charge": "+2", "to_charge": "+3", "above_valence_edge_in_hse06_ev": {"mean": 0.33, "standard_deviation": 0.24, "sites": 6}, "below_conduction_edge_in_hse06_ev": {"mean": 4.84, "standard_deviation": 0.28, "sites": 6}, "above_valence_edge_by_site_in_hse06_ev": [0.2, 0.32, 0.8, 0.15, 0.28, 0.26]}, {"from_charge": "+2", "to_charge": "+1", "above_valence_edge_in_hse06_ev": {"mean": 4.41, "standard_deviation": 0.26, "sites": 6}, "below_conduction_edge_in_hse06_ev": {"mean": 0.77, "standard_deviation": 0.32, "sites": 6}, "above_valence_edge_by_site_in_hse06_ev": [4.41, 4.31, 4.83, 4.17, 4.14, 4.58]}, {"from_charge": "+1", "to_charge": "+2", "above_valence_edge_in_hse06_ev": {"mean": 1.38, "standard_deviation": 0.31, "sites": 6}, "below_conduction_edge_in_hse06_ev": {"mean": 3.79, "standard_deviation": 0.17, "sites": 6}, "above_valence_edge_by_site_in_hse06_ev": [1.77, 1.69, 1.41, 1.15, 1.28, 0.98]}, {"from_charge": "+1", "to_charge": "0", "above_valence_edge_in_hse06_ev": {"mean": 5.37, "standard_deviation": 0.21, "sites": 6}, "below_conduction_edge_in_hse06_ev": {"mean": -0.2, "standard_deviation": 0.16, "sites": 6}, "above_valence_edge_by_site_in_hse06_ev": [5.5, 5.66, 5.32, 5.42, 5.06, 5.26], "notes_on_hse06": ["At 5 of the 6 sites it lies within the conduction band."]}, {"from_charge": "0", "to_charge": "+1", "above_valence_edge_in_hse06_ev": {"mean": 2.14, "standard_deviation": 0.45, "sites": 6}, "below_conduction_edge_in_hse06_ev": {"mean": 3.03, "standard_deviation": 0.41, "sites": 6}, "above_valence_edge_by_site_in_hse06_ev": [2.67, 1.91, 2.49, 1.51, 2.42, 1.85]}, {"from_charge": "0", "to_charge": "−1", "above_valence_edge_in_hse06_ev": {"mean": 5.47, "standard_deviation": 0.28, "sites": 3}, "below_conduction_edge_in_hse06_ev": {"mean": -0.33, "standard_deviation": 0.21, "sites": 3}, "above_valence_edge_by_site_in_hse06_ev": [null, 5.73, null, 5.17, null, 5.51], "notes_on_hse06": ["At 3 of the 6 sites there is no value, as a carrier lay away from the defect, the orbital nearest the gap wasn't the defect's, the changed state wasn't found on it, or a calculation failed. The mean leaves such sites out.", "At 3 of the 6 sites it lies within the conduction band."]}, {"from_charge": "−1", "to_charge": "0", "above_valence_edge_in_hse06_ev": {"mean": 2.92, "standard_deviation": 0.28, "sites": 6}, "below_conduction_edge_in_hse06_ev": {"mean": 2.26, "standard_deviation": 0.34, "sites": 6}, "above_valence_edge_by_site_in_hse06_ev": [2.96, 2.93, 2.61, 2.65, 2.95, 3.4]}], "u_by_charge_in_hse06_ev": {"+2": {"mean": 1.02, "standard_deviation": 0.36, "sites": 6}, "+1": {"mean": 0.95, "standard_deviation": 0.24, "sites": 6}, "0": {"mean": 0.91, "standard_deviation": 0.67, "sites": 6}}, "states_in_hse06": [{"charge": "+3", "sites_where_it_is_the_lowest_of_the_charges_tried_somewhere_in_the_gap": 6, "sites_by_unpaired_electrons": {"0": 6}, "bonds_of_the_added_W": {"O": {"mean_number": 5.7, "mean_length_angstrom": 1.92}}, "formation_energy_in_r2scan_ev": {"mean": 0.07, "standard_deviation": 0.75, "sites": 6}}, {"charge": "+2", "sites_by_where_its_carriers_lie": {"on or beside the defect": 6}, "sites_where_it_is_the_lowest_of_the_charges_tried_somewhere_in_the_gap": 6, "sites_by_unpaired_electrons": {"1": 6}, "sites_by_element_with_most_spin": {"W": 6}, "spin_on_the_added_W_where_the_state_has_unpaired_electrons": {"mean": 0.74, "standard_deviation": 0.02, "sites": 6}, "bonds_of_the_added_W": {"O": {"mean_number": 5.3, "mean_length_angstrom": 1.95}}, "formation_energy_in_r2scan_ev": {"mean": 1.23, "standard_deviation": 0.56, "sites": 6}}, {"charge": "+1", "sites_by_where_its_carriers_lie": {"on or beside the defect": 6}, "sites_where_it_is_the_lowest_of_the_charges_tried_somewhere_in_the_gap": 6, "sites_by_unpaired_electrons": {"2": 5, "0": 1}, "sites_by_element_with_most_spin": {"W": 5}, "spin_on_the_added_W_where_the_state_has_unpaired_electrons": {"mean": 1.48, "standard_deviation": 0.02, "sites": 5}, "bonds_of_the_added_W": {"O": {"mean_number": 5.2, "mean_length_angstrom": 2.0}}, "formation_energy_in_r2scan_ev": {"mean": 3.39, "standard_deviation": 0.48, "sites": 6}}, {"charge": "0", "sites_by_where_its_carriers_lie": {"on or beside the defect": 6}, "sites_where_it_is_the_lowest_of_the_charges_tried_somewhere_in_the_gap": 6, "sites_by_unpaired_electrons": {"3": 3, "1": 3}, "sites_by_element_with_most_spin": {"W": 6}, "spin_on_the_added_W_where_the_state_has_unpaired_electrons": {"mean": 1.46, "standard_deviation": 0.75, "sites": 6}, "bonds_of_the_added_W": {"O": {"mean_number": 4.8, "mean_length_angstrom": 2.03}, "Mg": {"mean_number": 0.3, "mean_length_angstrom": 2.99}}, "formation_energy_in_r2scan_ev": {"mean": 6.38, "standard_deviation": 0.56, "sites": 6}}, {"charge": "−1", "sites_by_where_its_carriers_lie": {"on or beside the defect": 6}, "sites_where_it_is_the_lowest_of_the_charges_tried_somewhere_in_the_gap": 4, "sites_by_unpaired_electrons": {"2": 5, "0": 1}, "sites_by_element_with_most_spin": {"W": 5}, "spin_on_the_added_W_where_the_state_has_unpaired_electrons": {"mean": 1.57, "standard_deviation": 0.05, "sites": 5}, "bonds_of_the_added_W": {"O": {"mean_number": 4.5, "mean_length_angstrom": 2.05}, "Al": {"mean_number": 0.5, "mean_length_angstrom": 2.64}, "Mg": {"mean_number": 0.3, "mean_length_angstrom": 2.84}}, "formation_energy_in_r2scan_ev": {"mean": 10.24, "standard_deviation": 0.63, "sites": 6}}], "film": {"cells": 6, "atoms_in_a_cell": {"Al": 30, "Mg": 15, "O": 60}, "atoms_of_all_its_cells_by_number_of_bonds_in_r2scan": {"Al": {"4": 115, "5": 57, "6": 8}, "Mg": {"4": 20, "5": 57, "6": 13}, "O": {"2": 4, "3": 202, "4": 148, "5": 6}}, "density_in_r2scan_rvv10_g_per_cm3": 3.08, "static_dielectric_constant_in_r2scan": 8.49, "electronic_dielectric_constant_in_r2scan": 2.8, "gap_in_hse06_ev": 5.17, "gap_in_r2scan_ev": 4.1, "cells_found_to_trap_one_hole_stably_with_nothing_added_in_hse06": "6 of 6", "level_of_that_hole_above_valence_edge_in_hse06_ev": {"mean": 0.69, "standard_deviation": 0.19, "sites": 6}, "cells_found_to_trap_one_electron_stably_with_nothing_added_in_hse06": "1 of 6"}, "run_times": ["a batch of r²SCAN relaxations in our DFT code, 149 runs (105 atoms): 10 to 623 s each on 16 vCPUs (AMD EPYC, Intel Xeon).", "a batch of r²SCAN single points in our DFT code, 6 runs (105 atoms): 8 to 11 s each on 16 vCPUs (AMD EPYC).", "a batch of HSE06 relaxations in our DFT code, 44 runs (105 atoms): 52 to 693 s each on 16 vCPUs (AMD EPYC, Intel Xeon).", "a batch of HSE06 single points in our DFT code, 12 runs (105 atoms): 19 to 1,213 s each on 16 vCPUs (AMD EPYC)."]}